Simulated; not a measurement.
{"formula": "CdS", "space_group": "P6_3mc", "property": "barrier to an ion's migration", "of": {"ion": "Cd", "charge": 2, "mechanism": "vacancy", "path": "the easiest that leads in all three directions"}, "method": {"name": "r²SCAN+rVV10 in a supercell, on paths from nudged elastic bands in the learned potential PET-MAD", "program": "The DFT code, with UPET 0.3.1 and ASE 3.30 for the paths", "known_error": "For doubly charged ions in crystals without moments we have compared only four barriers with measurements, which plain r²SCAN missed by 0.1 to 0.3 eV, three of them too low."}, "notes": ["The barrier is the least energy, above the lowest form of one isolated vacancy, at which the hops that were found join into one network in three directions. The energy to make the vacancy, its binding to other defects, and zero-point motion are left out.", "The supercell has 48 atoms and repeats every 10.7 Å, with the crystal's lattice held. The vacancy is made by removing Cd²⁺, against a uniform background charge, so no polaron goes with it.", "The potential's own values and the size corrections come from structures that the learned potential PET-MAD relaxed and DFT didn't. The potential was trained on r²SCAN, and has no notion of charge.", "Each energy has its own size correction, for the strain between the defect and its periodic copies, which the potential finds in a cell of 192 atoms. By a sum over point charges, the charge's interaction with its copies makes the barrier too high by about 0.9 eV divided by the static permittivity, which wasn't calculated.", "Fixed settings of the search for hops, unless a run says otherwise: BFGS relaxes the defect's forms to 0.015 eV/Å or for 150 steps, whichever comes first. A band starts with 5 to 9 images between its ends, and has springs of 1 eV/Å² and the improved tangent. FIRE moves it to 0.3 eV/Å or for 25 steps, and then, with its top image climbing and looser limits for the others, to 0.04 eV/Å or for 80 steps. A band that passes a resting place is split there. A top image that hasn't settled is then moved on its own, by BFGS. A hop is given up if its ends relax to other places, if over 0.12 eV/Å is left on its top image, or if an atom jumps over 2.2 Å between images. In a larger cell BFGS relaxes each form and saddle to 0.01 eV/Å or for 110 steps, with a saddle kept from moving along its band. Any band still running 120 minutes into the search is stopped, and so is any relaxation at 180 minutes.", "Fixed settings of DFT's correction of a hop: it takes up to 10 quasi-Newton steps, which start from the potential's force constants and move no atom over 0.2 Å. They end once the next is predicted to change the energy by under 0.02 eV, or 0.06 after the last that is allowed, and that change is added. A saddle whose first forces reach 0.15 eV/Å (rms) is also tested by a step off it.", "The remaining notes are on the crystal's structure and ground state.", "The gap in r²SCAN+rVV10 is typically 20 to 30% too narrow, by our tests."], "caution": "Some of these results are doubtful; see the notes after them.", "structure": {"cell": {"a": 4.146, "c": 6.731}, "sites": [["Cd", "2b", "1/3", "2/3", 0], ["S", "2b", "1/3", "2/3", 0.3773]], "relaxed_in": "r²SCAN+rVV10", "starting_structure": "a measured one from the Crystallography Open Database"}, "values": {"barrier_in_all_three_directions_eV": 0.79, "hops_calculated_in_DFT": [{"between": "two Cd sites", "length_Å": 4.13, "saddle_above_the_lowest_form_eV": 0.79}], "neighbours_of_the_moving_ion": {"at_the_limiting_saddle": "2 S at 2.36 to 2.42 Å, 2 more S at 3.08 Å and 3 Cd at 3.45 to 4.01 Å", "nearest_other_atom_there": "S at 3.60 Å", "nearest_S_there_had_they_not_moved": "1.92 to 2.28 Å", "nearest_S_when_it_is_on_its_lattice_site": "4 at 2.53 Å"}, "size_correction_in_the_barrier_eV": -0.13, "by_the_learned_potential_alone": {"barrier_in_all_three_directions_eV": 0.82, "energies_along_the_limiting_hop_without_size_correction_eV": [0.0, 0.14, 0.65, 0.95, 0.78, 0.58, 0.34, 0.13, 0.01], "limiting_hop_bows_by_Å": 0.6}}, "ground_state": {"method": "r²SCAN+rVV10", "program": "dft", "energy_above_hull_meV_per_atom": 0, "magnetic_order": "none"}, "notes_on_the_results": {"notes": ["For the vacancy, DFT's energy is that of a structure which the potential relaxed and DFT didn't, since DFT's forces on it were already small.", "On the potential's vacancy and saddle, r²SCAN+rVV10 found forces of 0.06 eV/Å (rms). Relaxing the saddle in r²SCAN+rVV10 moved atoms by up to 0.14 Å. That took 1 step for the saddle.", "The easiest path, which crosses the crystal in the ab plane, takes 0.78 eV, by a calculation that rests partly on structures which only the potential relaxed.", "In the supercell the potential has 0.95 eV for the saddle that limits its own easiest path, and on the same structures, with no atom moved, a second potential, PET-OMat, has 0.95 eV.", "The search follows a limited number of forms and hops, and can miss a lower path. Of 3 candidate hops, 2 were followed to a saddle."]}, "run_times": {"this_property": ["The learned potential PET-MAD, relaxations and nudged elastic bands for a vacancy's hops (47 atoms, at least 2 paths, minima and saddles relaxed again with 191 atoms): 74 s on 16 vCPUs (AMD EPYC).", "The learned potential PET-MAD, finite-difference Hessian to precondition DFT's steps, 2 runs (47 atoms): 38 s each on 4 vCPUs (AMD EPYC).", "r²SCAN+rVV10 single point, 3 runs (47 atoms, 1 k-point, charged cell): 87 s each on 4 vCPUs, summing to 4.3 min.", "Together these used 42 vCPU-minutes."]}}